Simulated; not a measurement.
{"formula": "Ba2GaSe4", "space_group": "P2_1/c", "property": "relaxed structure and ground state", "method": {"name": "rVV10", "program": "VASP 6.6.1", "in_general": "The crystal is relaxed with density functional theory in VASP, a plane-wave PAW code, using rVV10, a nonlocal van der Waals functional, with spin. DFT starts from a learned potential's guess (PET-MAD or PET-OMat) where that lies near the starting structure, and from the starting structure too where the guess goes far. A few collinear magnetic orders are tried wherever a moment survives, and the relaxation keeps the starting symmetry unless such an order lowers it. All this is at 0 K, for perfectly ordered crystals, without zero-point energy, spin–orbit coupling or a Hubbard U. VASP gives the energies, forces and stresses, and our own optimiser moves the atoms and the cell, with the stress corrected for the finite cutoff."}, "values": {"volume_Å3_per_atom": 31.42, "density_g_per_cm3": 4.99, "formation_energy_eV_per_atom": -1.449, "band_gap_eV": 0.86, "least_direct_gap_eV": 0.86, "magnetic_order": "none"}, "structure": {"cell": {"a": 13.363, "b": 6.508, "c": 20.921, "beta": 104.75}, "sites": [["Ba", "4e", 0.0264, 0.2329, 0.1866], ["Ba", "4e", 0.118, 0.2377, 0.4614], ["Ba", "4e", 0.3526, 0.7425, 0.4497], ["Ba", "4e", 0.391, 0.2364, 0.2819], ["Ga", "4e", 0.1981, 0.68, 0.6007], ["Ga", "4e", 0.3884, 0.1727, 0.5982], ["Se", "4e", 0.0825, 0.7274, 0.1669], ["Se", "4e", 0.1081, 0.7367, 0.4818], ["Se", "4e", 0.1862, 0.0468, 0.3243], ["Se", "4e", 0.1875, 0.0742, 0.8238], ["Se", "4e", 0.2275, 0.1983, 0.1254], ["Se", "4e", 0.3775, 0.705, 0.1145], ["Se", "4e", 0.3842, 0.2454, 0.4841], ["Se", "4e", 0.4533, 0.7368, 0.3193]], "relaxed_in": "rVV10", "starting_structure": "a calculated one from the Materials Project", "before_relaxation": {"space_group": "P2_1/c", "cell": {"a": 13.436, "b": 6.541, "c": 21.035, "beta": 104.29}, "sites": [["Ba", "4e", 0.0275, 0.2315, 0.1876], ["Ba", "4e", 0.1184, 0.2372, 0.462], ["Ba", "4e", 0.3542, 0.7432, 0.4515], ["Ba", "4e", 0.3932, 0.235, 0.2838], ["Ga", "4e", 0.1965, 0.6831, 0.5998], ["Ga", "4e", 0.3849, 0.1769, 0.5982], ["Se", "4e", 0.0793, 0.7272, 0.1644], ["Se", "4e", 0.1108, 0.735, 0.4827], ["Se", "4e", 0.1867, 0.0503, 0.3258], ["Se", "4e", 0.1879, 0.0802, 0.8251], ["Se", "4e", 0.2286, 0.1868, 0.1258], ["Se", "4e", 0.3726, 0.693, 0.1157], ["Se", "4e", 0.3837, 0.2453, 0.4857], ["Se", "4e", 0.4579, 0.7362, 0.3218]]}}, "notes_on_the_results": {"notes": ["Relaxed Ba₂GaSe₄: space group P2_1/c, 56 atoms in the primitive cell, 31.42 Å³ per atom, 4.99 g/cm³", "Neighbours: Ba1 has 9 Se at 3.27 to 3.71 Å. Ba2 has 8 Se at 3.28 to 3.52 Å. Ba3 has 8 Se at 3.32 to 3.62 Å [BaSe₈ triangular dodecahedron]. Ba4 has 7 Se at 3.30 to 3.45 Å. Ga1 and Ga2 have 4 Se at 2.40 to 2.53 Å [GaSe₄ tetrahedron, angles 100 to 127°]. Se1, Se7 and Se8 have 1 Ga at 2.40 to 2.44 Å and 4 Ba at 3.28 to 3.71 Å. Se2 has 1 Ga at 2.50 Å and 5 Ba at 3.28 to 3.52 Å. Se3 and Se4 have 1 Se at 2.47 Å and 5 Ba at 3.30 to 3.62 Å. Se5 has 2 Ga at 2.50 and 2.53 Å (112° apart) and 3 Ba (1 at 3.27, 1 at 3.39 and 1 at 3.45 Å). Se6 has 2 Ga at 2.46 and 2.49 Å (112° apart) and 2 Ba at 3.30 and 3.40 Å. The shortest Ba–Ga distance is 3.88 Å.", "Formation energy: −1.449 eV per atom, from bcc Ba (space group Im-3m), α-Ga (space group Cmce) and trigonal Se (space group P3_121).", "Magnetism: no moments survive from a start with parallel spins.", "Band gap (rVV10): 0.86 eV, direct, at the zone-boundary point k = (0, 0.5, 0). The valence bands are as high at a point near k = (0.5, 0.43, 0), to within 0.01 eV. Here k is in the reciprocal axes of the conventional cell."]}, "run_times": {"this_calculation": ["The learned potential PET-MAD, first guess at the structure, which DFT may not use (56 atoms): 14 s on 4 vCPUs (AMD EPYC).", "VASP, rVV10 single point, 2 runs (56 atoms): 7.2 min (4 k-points, spin-polarised, light settings) and 17 min (18 k-points) on 32 vCPUs (AMD EPYC).", "The learned potential PET-OMat, finite-difference Hessian to precondition DFT's relaxation (56 atoms): 16 s on 4 vCPUs (Intel Xeon).", "VASP, rVV10 relaxation (56 atoms, 8 k-points, 4 steps): 59 min on 32 vCPUs (AMD EPYC).", "VASP, rVV10 single point with band energies (56 atoms, 18 k-points, bands at 122 k-points): 2.0 h on 32 vCPUs (AMD EPYC).", "Together these used 107 vCPU-hours."]}}